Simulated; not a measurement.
{"material": "amorphous B₀.₈Al₀.₂O₁.₅ on GaN", "family": "amorphous insulators on GaN and silicon carbide", "design": {"channel": "GaN", "host": "B", "guest": "Al", "share": 0.2, "nitrogen": 0}, "what": "one periodic stack of amorphous B₀.₈Al₀.₂O₁.₅ and GaN(0001), with two interfaces", "formula": "Al11Ga120B43H18N120O90", "method": "Quenched from the melt with the learned potential PET-MAD, and partly relaxed in r²SCAN with the channel's inner planes held. The barriers use this stack's line-up, HSE06 edges for the channel, and dielectric-dependent PBE0 edges for the vibrating glass. The channel is two mirrored halves, whose backs are capped with hydrogen and face each other across a gap.", "check_against_measurements": {"summary": "Barriers for holes were compared with 18 photoemission values from three groups, mostly of simple oxides on GaN. A change of insulator within one group's values was 0.63 eV off, against 1.03 eV for predicting no change, but among the metal oxides alone it was hardly better than predicting no change. Barriers for electrons failed the same check (1.6 eV off, no better than no change), and oxynitrides, the interface's own dipole and the other properties are unchecked.", "properties": {"barrier for holes": {"bar": "missed, with an error in a change of 0.63 eV, where 0.5 was allowed and predicting no change gives 1.03", "least_change_taken_as_resolved": "0.65 eV"}}, "failed": {"barrier for electrons": "an error in a change of 1.63 eV, against a bar of 0.50 and 1.60 for predicting no change"}}, "known_limit": "Against 12 measured cases on GaN and SiC, ten of this method's conduction edges were within about 0.8 eV, as often high as low. MgO's was about 3 eV too low, and that of an oxide of Al and Ti 1.5 eV too high. So a change in the barrier for electrons between insulators was no better than predicting none.", "caveats": ["By our own rule, a cell is partly crystallised if its cations' strongest Bragg peak is over half a perfect crystal's. Glassy ones have 0.15 to 0.4 of it, and some lie between.", "The hybrid's gaps of these glasses can miss those of real films by about 2 eV either way. Silica's is 9.9 eV against a measured 8.9 (Afanas'ev and Stesmans, 2000), and MgO's barriers on GaN are 2.3 eV for holes and 0.1 for electrons, against a measured 1.2 and 2.8 (Supardan and colleagues, 2019)."], "quench_ps": 13.8, "partly_crystallised": false, "strongest_bragg_peak_of_the_cations": 0.173, "barriers_ev": {"electrons": 4.236, "holes": 1.926}, "r2scan_gap_at_one_k_point_ev": 1.747, "largest_force_left_ev_angstrom": 0.087, "structure_from_learned_potential": {"lattice_angstrom": [[9.567, 5.524, 0.0], [-9.567, 5.524, 0.0], [0.0, 0.0, 47.407]], "sites_fractional": [["Ga", 0.9991, 0.4959, 0.5908], ["Ga", 0.1662, 0.8288, 0.5919], ["Ga", 0.0034, 0.9987, 0.5939], ["Ga", 0.1676, 0.332, 0.5854], ["Ga", 0.3315, 0.6683, 0.5879], ["Ga", 0.3338, 0.1657, 0.5945], ["Ga", 0.5041, 0.5045, 0.591], ["Ga", 0.6631, 0.8333, 0.5924], ["Ga", 0.5084, 0.0037, 0.5926], ["Ga", 0.6632, 0.3243, 0.5924], ["Ga", 0.8268, 0.6607, 0.5919], ["Ga", 0.8378, 0.1713, 0.5929], ["N", 0.1633, 0.663, 0.5759], ["N", 0.3367, 0.9994, 0.5801], ["N", 0.168, 0.1655, 0.578], ["N", 0.335, 0.5002, 0.5781], ["N", 0.4992, 0.8351, 0.5775], ["N", 0.498, 0.3339, 0.5794], ["N", 0.6667, 0.6714, 0.5772], ["N", 0.8351, 0.9998, 0.5808], ["N", 0.6706, 0.1644, 0.577], ["N", 0.8307, 0.4936, 0.5793], ["N", 0.9976, 0.8284, 0.5794], ["N", 0.0044, 0.3348, 0.5765], ["Ga", 0.1655, 0.6664, 0.536], ["Ga", 0.3343, 0.9999, 0.5381], ["Ga", 0.1669, 0.1647, 0.5367], ["Ga", 0.3348, 0.5007, 0.536], ["Ga", 0.501, 0.8351, 0.5366], ["Ga", 0.4994, 0.3328, 0.5378], ["Ga", 0.6672, 0.6681, 0.5367], ["Ga", 0.8339, 0.0003, 0.5383], ["Ga", 0.6672, 0.1663, 0.5369], ["Ga", 0.8326, 0.4988, 0.5375], ["Ga", 0.9995, 0.8324, 0.5378], ["Ga", 0.9991, 0.3334, 0.5359], ["N", 0.0, 0.5, 0.5236], ["N", 0.1667, 0.8333, 0.5236], ["N", 0.0, 0.0, 0.5236], ["N", 0.1667, 0.3333, 0.5236], ["N", 0.3333, 0.6667, 0.5236], ["N", 0.3333, 0.1667, 0.5236], ["N", 0.5, 0.5, 0.5236], ["N", 0.6667, 0.8333, 0.5236], ["N", 0.5, 0.0, 0.5236], ["N", 0.6667, 0.3333, 0.5236], ["N", 0.8333, 0.6667, 0.5236], ["N", 0.8333, 0.1667, 0.5236], ["Ga", 0.0, 0.5, 0.4823], ["Ga", 0.1667, 0.8333, 0.4823], ["Ga", 0.0, 0.0, 0.4823], ["Ga", 0.1667, 0.3333, 0.4823], ["Ga", 0.3333, 0.6667, 0.4823], ["Ga", 0.3333, 0.1667, 0.4823], ["Ga", 0.5, 0.5, 0.4823], ["Ga", 0.6667, 0.8333, 0.4823], ["Ga", 0.5, 0.0, 0.4823], ["Ga", 0.6667, 0.3333, 0.4823], ["Ga", 0.8333, 0.6667, 0.4823], ["Ga", 0.8333, 0.1667, 0.4823], ["N", 0.1667, 0.6667, 0.4688], ["N", 0.3333, 1.0, 0.4688], ["N", 0.1667, 0.1667, 0.4688], ["N", 0.3333, 0.5, 0.4688], ["N", 0.5, 0.8333, 0.4688], ["N", 0.5, 0.3333, 0.4688], ["N", 0.6667, 0.6667, 0.4688], ["N", 0.8333, 1.0, 0.4688], ["N", 0.6667, 0.1667, 0.4688], ["N", 0.8333, 0.5, 0.4688], ["N", 0.0, 0.8333, 0.4688], ["N", 1.0, 0.3333, 0.4688], ["Ga", 0.1667, 0.6667, 0.4275], ["Ga", 0.3333, 1.0, 0.4275], ["Ga", 0.1667, 0.1667, 0.4275], ["Ga", 0.3333, 0.5, 0.4275], ["Ga", 0.5, 0.8333, 0.4275], ["Ga", 0.5, 0.3333, 0.4275], ["Ga", 0.6667, 0.6667, 0.4275], ["Ga", 0.8333, 1.0, 0.4275], ["Ga", 0.6667, 0.1667, 0.4275], ["Ga", 0.8333, 0.5, 0.4275], ["Ga", 0.0, 0.8333, 0.4275], ["Ga", 1.0, 0.3333, 0.4275], ["N", 0.0, 0.5, 0.414], ["N", 0.1667, 0.8333, 0.414], ["N", 0.0, 0.0, 0.414], ["N", 0.1667, 0.3333, 0.414], ["N", 0.3333, 0.6667, 0.414], ["N", 0.3333, 0.1667, 0.414], ["N", 0.5, 0.5, 0.414], ["N", 0.6667, 0.8333, 0.414], ["N", 0.5, 0.0, 0.414], ["N", 0.6667, 0.3333, 0.414], ["N", 0.8333, 0.6667, 0.414], ["N", 0.8333, 0.1667, 0.414], ["Ga", 0.0, 0.5, 0.3727], ["Ga", 0.1667, 0.8333, 0.3727], ["Ga", 0.0, 0.0, 0.3727], ["Ga", 0.1667, 0.3333, 0.3727], ["Ga", 0.3333, 0.6667, 0.3727], ["Ga", 0.3333, 0.1667, 0.3727], ["Ga", 0.5, 0.5, 0.3727], ["Ga", 0.6667, 0.8333, 0.3727], ["Ga", 0.5, 0.0, 0.3727], ["Ga", 0.6667, 0.3333, 0.3727], ["Ga", 0.8333, 0.6667, 0.3727], ["Ga", 0.8333, 0.1667, 0.3727], ["N", 0.1667, 0.6667, 0.3592], ["N", 0.3333, 1.0, 0.3592], ["N", 0.1667, 0.1667, 0.3592], ["N", 0.3333, 0.5, 0.3592], ["N", 0.5, 0.8333, 0.3592], ["N", 0.5, 0.3333, 0.3592], ["N", 0.6667, 0.6667, 0.3592], ["N", 0.8333, 1.0, 0.3592], ["N", 0.6667, 0.1667, 0.3592], ["N", 0.8333, 0.5, 0.3592], ["N", 0.0, 0.8333, 0.3592], ["N", 1.0, 0.3333, 0.3592], ["H", 0.3333, 1.0, 0.3377], ["H", 0.1667, 0.1667, 0.3377], ["H", 0.3333, 0.5, 0.3377], ["H", 0.5, 0.8333, 0.3377], ["H", 0.6667, 0.6667, 0.3377], ["H", 0.6667, 0.1667, 0.3377], ["H", 0.8333, 0.5, 0.3377], ["H", 0.0, 0.8333, 0.3377], ["H", 1.0, 0.3333, 0.3377], ["Ga", 0.9979, 0.4994, 0.0003], ["Ga", 0.1742, 0.8306, 0.0], ["Ga", 0.0049, 0.0006, 0.0029], ["Ga", 0.1719, 0.3432, 0.9999], ["Ga", 0.3349, 0.6642, 0.0016], ["Ga", 0.3257, 0.161, 0.0008], ["Ga", 0.5083, 0.5062, 0.999], ["Ga", 0.6797, 0.8393, 0.9982], ["Ga", 0.5051, 0.0037, 0.0016], ["Ga", 0.6643, 0.3267, 0.0021], ["Ga", 0.8305, 0.6627, 0.9991], ["Ga", 0.8399, 0.1662, 0.0024], ["N", 0.1663, 0.662, 0.0143], ["N", 0.3351, 0.9995, 0.0143], ["N", 0.1663, 0.173, 0.0141], ["N", 0.3422, 0.5033, 0.0141], ["N", 0.5064, 0.8339, 0.0113], ["N", 0.497, 0.3304, 0.012], ["N", 0.6716, 0.6731, 0.0141], ["N", 0.8388, 0.9996, 0.0149], ["N", 0.671, 0.1654, 0.0157], ["N", 0.8302, 0.4971, 0.0138], ["N", 0.0045, 0.83, 0.0122], ["N", 0.005, 0.3381, 0.0144], ["Ga", 0.1661, 0.6656, 0.0551], ["Ga", 0.3334, 0.9998, 0.0551], ["Ga", 0.1667, 0.1684, 0.0551], ["Ga", 0.3348, 0.5002, 0.0549], ["Ga", 0.5017, 0.8334, 0.0541], ["Ga", 0.4994, 0.3334, 0.0543], ["Ga", 0.6674, 0.6679, 0.0546], ["Ga", 0.8332, 0.9994, 0.0555], ["Ga", 0.6673, 0.1666, 0.0558], ["Ga", 0.8333, 0.5, 0.0548], ["Ga", 0.0003, 0.8317, 0.0543], ["Ga", 0.0012, 0.3345, 0.055], ["N", 0.0, 0.5, 0.0683], ["N", 0.1667, 0.8333, 0.0683], ["N", 0.0, 0.0, 0.0683], ["N", 0.1667, 0.3333, 0.0683], ["N", 0.3333, 0.6667, 0.0683], ["N", 0.3333, 0.1667, 0.0683], ["N", 0.5, 0.5, 0.0683], ["N", 0.6667, 0.8333, 0.0683], ["N", 0.5, 0.0, 0.0683], ["N", 0.6667, 0.3333, 0.0683], ["N", 0.8333, 0.6667, 0.0683], ["N", 0.8333, 0.1667, 0.0683], ["Ga", 0.0, 0.5, 0.1096], ["Ga", 0.1667, 0.8333, 0.1096], ["Ga", 0.0, 0.0, 0.1096], ["Ga", 0.1667, 0.3333, 0.1096], ["Ga", 0.3333, 0.6667, 0.1096], ["Ga", 0.3333, 0.1667, 0.1096], ["Ga", 0.5, 0.5, 0.1096], ["Ga", 0.6667, 0.8333, 0.1096], ["Ga", 0.5, 0.0, 0.1096], ["Ga", 0.6667, 0.3333, 0.1096], ["Ga", 0.8333, 0.6667, 0.1096], ["Ga", 0.8333, 0.1667, 0.1096], ["N", 0.1667, 0.6667, 0.1231], ["N", 0.3333, 1.0, 0.1231], ["N", 0.1667, 0.1667, 0.1231], ["N", 0.3333, 0.5, 0.1231], ["N", 0.5, 0.8333, 0.1231], ["N", 0.5, 0.3333, 0.1231], ["N", 0.6667, 0.6667, 0.1231], ["N", 0.8333, 1.0, 0.1231], ["N", 0.6667, 0.1667, 0.1231], ["N", 0.8333, 0.5, 0.1231], ["N", 0.0, 0.8333, 0.1231], ["N", 1.0, 0.3333, 0.1231], ["Ga", 0.1667, 0.6667, 0.1644], ["Ga", 0.3333, 1.0, 0.1644], ["Ga", 0.1667, 0.1667, 0.1644], ["Ga", 0.3333, 0.5, 0.1644], ["Ga", 0.5, 0.8333, 0.1644], ["Ga", 0.5, 0.3333, 0.1644], ["Ga", 0.6667, 0.6667, 0.1644], ["Ga", 0.8333, 1.0, 0.1644], ["Ga", 0.6667, 0.1667, 0.1644], ["Ga", 0.8333, 0.5, 0.1644], ["Ga", 0.0, 0.8333, 0.1644], ["Ga", 1.0, 0.3333, 0.1644], ["N", 0.0, 0.5, 0.1779], ["N", 0.1667, 0.8333, 0.1779], ["N", 0.0, 0.0, 0.1779], ["N", 0.1667, 0.3333, 0.1779], ["N", 0.3333, 0.6667, 0.1779], ["N", 0.3333, 0.1667, 0.1779], ["N", 0.5, 0.5, 0.1779], ["N", 0.6667, 0.8333, 0.1779], ["N", 0.5, 0.0, 0.1779], ["N", 0.6667, 0.3333, 0.1779], ["N", 0.8333, 0.6667, 0.1779], ["N", 0.8333, 0.1667, 0.1779], ["Ga", 0.0, 0.5, 0.2191], ["Ga", 0.1667, 0.8333, 0.2191], ["Ga", 0.0, 0.0, 0.2191], ["Ga", 0.1667, 0.3333, 0.2191], ["Ga", 0.3333, 0.6667, 0.2191], ["Ga", 0.3333, 0.1667, 0.2191], ["Ga", 0.5, 0.5, 0.2191], ["Ga", 0.6667, 0.8333, 0.2191], ["Ga", 0.5, 0.0, 0.2191], ["Ga", 0.6667, 0.3333, 0.2191], ["Ga", 0.8333, 0.6667, 0.2191], ["Ga", 0.8333, 0.1667, 0.2191], ["N", 0.1667, 0.6667, 0.2326], ["N", 0.3333, 1.0, 0.2326], ["N", 0.1667, 0.1667, 0.2326], ["N", 0.3333, 0.5, 0.2326], ["N", 0.5, 0.8333, 0.2326], ["N", 0.5, 0.3333, 0.2326], ["N", 0.6667, 0.6667, 0.2326], ["N", 0.8333, 1.0, 0.2326], ["N", 0.6667, 0.1667, 0.2326], ["N", 0.8333, 0.5, 0.2326], ["N", 0.0, 0.8333, 0.2326], ["N", 1.0, 0.3333, 0.2326], ["H", 0.3333, 1.0, 0.2542], ["H", 0.1667, 0.1667, 0.2542], ["H", 0.3333, 0.5, 0.2542], ["H", 0.5, 0.8333, 0.2542], ["H", 0.6667, 0.6667, 0.2542], ["H", 0.6667, 0.1667, 0.2542], ["H", 0.8333, 0.5, 0.2542], ["H", 0.0, 0.8333, 0.2542], ["H", 1.0, 0.3333, 0.2542], ["B", 0.2163, 0.51, 0.9483], ["O", 0.3941, 0.5688, 0.8458], ["O", 0.3452, 0.8113, 0.9238], ["O", 0.0411, 0.2887, 0.7851], ["B", 0.2552, 0.3952, 0.7308], ["B", 0.0684, 0.6227, 0.7506], ["O", 0.5077, 0.0264, 0.9633], ["O", 0.3102, 0.1365, 0.7652], ["Al", 0.4299, 0.2695, 0.7427], ["O", 0.0085, 0.9958, 0.9617], ["Al", 0.8864, 0.6069, 0.8342], ["O", 0.3587, 0.9891, 0.8922], ["B", 0.5511, 0.1486, 0.9505], ["O", 0.4309, 0.8937, 0.838], ["O", 0.2931, 0.1305, 0.6317], ["O", 0.1992, 0.3983, 0.9627], ["O", 0.5976, 0.9956, 0.8015], ["O", 0.1611, 0.9908, 0.6704], ["O", 0.2354, 0.4416, 0.7561], ["O", 0.9042, 0.6364, 0.8696], ["B", 0.3259, 0.771, 0.8488], ["B", 0.1476, 0.0538, 0.9484], ["Al", 0.9984, 0.3877, 0.7153], ["B", 0.4235, 0.1213, 0.9029], ["B", 0.5493, 0.8945, 0.7257], ["O", 0.8788, 0.9855, 0.6995], ["O", 0.5171, 0.5555, 0.6294], ["O", 0.2523, 0.6569, 0.8313], ["O", 0.1567, 0.0507, 0.9201], ["O", 0.0373, 0.7421, 0.8157], ["O", 0.8937, 0.2595, 0.8752], ["O", 0.5108, 0.1688, 0.9251], ["O", 0.0053, 0.191, 0.8431], ["O", 0.5689, 0.1535, 0.6729], ["O", 0.5982, 0.256, 0.6273], ["B", 0.7592, 0.9877, 0.6913], ["O", 0.5671, 0.3723, 0.7658], ["O", 0.2984, 0.6519, 0.9615], ["B", 0.723, 0.7204, 0.8085], ["O", 0.8555, 0.3467, 0.9162], ["B", 0.0789, 0.8447, 0.7295], ["O", 0.4102, 0.2244, 0.8894], ["O", 0.3635, 0.5537, 0.6767], ["O", 0.1203, 0.6073, 0.7752], ["O", 0.8436, 0.0745, 0.7746], ["O", 0.9213, 0.3618, 0.6833], ["Al", 0.0063, 0.5221, 0.9241], ["O", 0.4885, 0.8342, 0.6673], ["O", 0.6022, 0.8181, 0.63], ["B", 0.648, 0.5898, 0.6418], ["O", 0.5541, 0.851, 0.7518], ["B", 0.2927, 0.5585, 0.8268], ["O", 0.7219, 0.1002, 0.9087], ["O", 0.1511, 0.3698, 0.657], ["O", 0.795, 0.643, 0.9617], ["O", 0.5925, 0.7854, 0.9016], ["O", 0.3548, 0.87, 0.7903], ["B", 0.9851, 0.7218, 0.8899], ["O", 0.6884, 0.8013, 0.7974], ["O", 0.8698, 0.2418, 0.6273], ["B", 0.4103, 0.8712, 0.6855], ["O", 0.0392, 0.9985, 0.6309], ["B", 0.4045, 0.4895, 0.8663], ["O", 0.1783, 0.4086, 0.7075], ["O", 0.7657, 0.12, 0.8366], ["O", 0.0188, 0.5446, 0.7281], ["B", 0.8787, 0.8876, 0.7167], ["O", 0.8001, 0.4718, 0.783], ["B", 0.5878, 0.6596, 0.9031], ["Al", 0.7121, 0.9414, 0.9167], ["Al", 0.4498, 0.6668, 0.6489], ["O", 0.0223, 0.6756, 0.9129], ["O", 0.9977, 0.9323, 0.8291], ["Al", 0.0993, 0.1132, 0.8355], ["O", 0.7399, 0.6157, 0.7592], ["O", 0.754, 0.7676, 0.722], ["O", 0.8477, 0.4361, 0.8289], ["B", 0.2441, 0.0992, 0.7895], ["B", 0.453, 0.9162, 0.8093], ["O", 0.9329, 0.2541, 0.7398], ["B", 0.5863, 0.1551, 0.6447], ["B", 0.609, 0.9295, 0.6488], ["O", 0.736, 0.9987, 0.6634], ["O", 0.209, 0.8131, 0.9627], ["O", 0.422, 0.8577, 0.7135], ["O", 0.7502, 0.6395, 0.8222], ["B", 0.8913, 0.1923, 0.8507], ["O", 0.1671, 0.9477, 0.7948], ["O", 0.1637, 0.7699, 0.6284], ["O", 0.7607, 0.6089, 0.6278], ["B", 0.6707, 0.6082, 0.9487], ["B", 0.6182, 0.4985, 0.6881], ["B", 0.7116, 0.6375, 0.7324], ["O", 0.7465, 0.8905, 0.9594], ["O", 0.3237, 0.9069, 0.6727], ["B", 0.3326, 0.8562, 0.8978], ["Al", 0.8249, 0.3028, 0.9521], ["B", 0.7914, 0.3812, 0.8038], ["O", 0.4875, 0.2036, 0.7152], ["O", 0.6584, 0.2778, 0.9628], ["B", 0.1152, 0.9973, 0.8937], ["O", 0.9552, 0.4765, 0.9615], ["O", 0.0398, 0.8661, 0.8859], ["Al", 0.9858, 0.3552, 0.6515], ["Al", 0.6819, 0.9311, 0.7763], ["O", 0.3036, 0.6572, 0.6279], ["O", 0.1578, 0.5119, 0.9238], ["O", 0.6706, 0.9818, 0.7118], ["O", 0.7204, 0.2392, 0.7985], ["B", 0.7029, 0.1276, 0.8132], ["O", 0.6508, 0.6097, 0.6704], ["B", 0.1731, 0.6542, 0.6307], ["O", 0.3125, 0.3452, 0.8653], ["O", 0.1737, 0.1048, 0.872], ["B", 0.2181, 0.924, 0.6837], ["O", 0.2461, 0.4669, 0.8058], ["O", 0.8844, 0.9773, 0.9195], ["O", 0.5752, 0.3705, 0.6772], ["O", 0.9977, 0.9042, 0.7295], ["O", 0.6372, 0.5206, 0.7163], ["O", 0.6783, 0.6445, 0.9207], ["O", 0.2607, 0.1104, 0.9644], ["B", 0.8796, 0.9527, 0.947], ["B", 0.2823, 0.7663, 0.9489], ["O", 0.8529, 0.1759, 0.9647], ["B", 0.1657, 0.042, 0.6434], ["O", 0.2327, 0.1746, 0.8108], ["B", 0.938, 0.2061, 0.7653], ["B", 0.6951, 0.478, 0.7685], ["B", 0.0603, 0.8778, 0.8144], ["O", 0.1681, 0.8586, 0.709], ["B", 0.1702, 0.4031, 0.7816], ["B", 0.5432, 0.2435, 0.6896], ["B", 0.8192, 0.2285, 0.8988], ["Al", 0.1732, 0.7785, 0.7868], ["O", 0.0527, 0.522, 0.6299], ["O", 0.4971, 0.5433, 0.8878], ["O", 0.3375, 0.3428, 0.7265], ["O", 0.2902, 0.7608, 0.8765], ["O", 0.573, 0.0274, 0.6322], ["O", 0.0766, 0.7615, 0.7525], ["B", 0.3054, 0.2302, 0.8765], ["O", 0.5418, 0.5433, 0.9616], ["B", 0.2353, 0.4423, 0.6788]]}, "structure_after_r2scan": {"lattice_angstrom": [[9.567, 5.524, 0.0], [-9.567, 5.524, 0.0], [0.0, 0.0, 47.407]], "sites_fractional": [["Ga", 0.9978, 0.4944, 0.5911], ["Ga", 0.1654, 0.8284, 0.5917], ["Ga", 0.0019, 0.9981, 0.5937], ["Ga", 0.1671, 0.3316, 0.5859], ["Ga", 0.3309, 0.668, 0.5882], ["Ga", 0.3329, 0.1643, 0.5948], ["Ga", 0.5033, 0.5041, 0.5911], ["Ga", 0.6621, 0.8331, 0.5926], ["Ga", 0.5071, 0.0034, 0.5928], ["Ga", 0.6618, 0.3236, 0.5928], ["Ga", 0.8256, 0.6596, 0.5922], ["Ga", 0.8363, 0.1712, 0.5928], ["N", 0.1624, 0.6618, 0.576], ["N", 0.3357, 0.9986, 0.5799], ["N", 0.1673, 0.1652, 0.5782], ["N", 0.3345, 0.5003, 0.5781], ["N", 0.4983, 0.8349, 0.5776], ["N", 0.4969, 0.3335, 0.5795], ["N", 0.6661, 0.6714, 0.5773], ["N", 0.8338, 0.9997, 0.5807], ["N", 0.669, 0.164, 0.577], ["N", 0.8298, 0.4929, 0.5794], ["N", 0.9964, 0.8274, 0.5794], ["N", 0.0041, 0.3345, 0.5765], ["Ga", 0.1655, 0.6662, 0.5361], ["Ga", 0.3344, 0.9999, 0.5382], ["Ga", 0.167, 0.1649, 0.5369], ["Ga", 0.3345, 0.5006, 0.5362], ["Ga", 0.5008, 0.8352, 0.5368], ["Ga", 0.4993, 0.3327, 0.538], ["Ga", 0.6672, 0.6682, 0.5369], ["Ga", 0.8335, 0.0002, 0.5384], ["Ga", 0.6668, 0.1663, 0.537], ["Ga", 0.8324, 0.4986, 0.5377], ["Ga", 0.9992, 0.8321, 0.5379], ["Ga", 0.9993, 0.3335, 0.536], ["N", 0.0, 0.5, 0.5236], ["N", 0.1667, 0.8333, 0.5236], ["N", 0.0, 0.0, 0.5236], ["N", 0.1667, 0.3333, 0.5236], ["N", 0.3333, 0.6667, 0.5236], ["N", 0.3333, 0.1667, 0.5236], ["N", 0.5, 0.5, 0.5236], ["N", 0.6667, 0.8333, 0.5236], ["N", 0.5, 0.0, 0.5236], ["N", 0.6667, 0.3333, 0.5236], ["N", 0.8333, 0.6667, 0.5236], ["N", 0.8333, 0.1667, 0.5236], ["Ga", 0.0, 0.5, 0.4823], ["Ga", 0.1667, 0.8333, 0.4823], ["Ga", 0.0, 0.0, 0.4823], ["Ga", 0.1667, 0.3333, 0.4823], ["Ga", 0.3333, 0.6667, 0.4823], ["Ga", 0.3333, 0.1667, 0.4823], ["Ga", 0.5, 0.5, 0.4823], ["Ga", 0.6667, 0.8333, 0.4823], ["Ga", 0.5, 0.0, 0.4823], ["Ga", 0.6667, 0.3333, 0.4823], ["Ga", 0.8333, 0.6667, 0.4823], ["Ga", 0.8333, 0.1667, 0.4823], ["N", 0.1667, 0.6667, 0.4688], ["N", 0.3333, 1.0, 0.4688], ["N", 0.1667, 0.1667, 0.4688], ["N", 0.3333, 0.5, 0.4688], ["N", 0.5, 0.8333, 0.4688], ["N", 0.5, 0.3333, 0.4688], ["N", 0.6667, 0.6667, 0.4688], ["N", 0.8333, 1.0, 0.4688], ["N", 0.6667, 0.1667, 0.4688], ["N", 0.8333, 0.5, 0.4688], ["N", 0.0, 0.8333, 0.4688], ["N", 1.0, 0.3333, 0.4688], ["Ga", 0.1667, 0.6667, 0.4275], ["Ga", 0.3333, 1.0, 0.4275], ["Ga", 0.1667, 0.1667, 0.4275], ["Ga", 0.3333, 0.5, 0.4275], ["Ga", 0.5, 0.8333, 0.4275], ["Ga", 0.5, 0.3333, 0.4275], ["Ga", 0.6667, 0.6667, 0.4275], ["Ga", 0.8333, 1.0, 0.4275], ["Ga", 0.6667, 0.1667, 0.4275], ["Ga", 0.8333, 0.5, 0.4275], ["Ga", 0.0, 0.8333, 0.4275], ["Ga", 1.0, 0.3333, 0.4275], ["N", 0.0, 0.5, 0.414], ["N", 0.1667, 0.8333, 0.414], ["N", 0.0, 0.0, 0.414], ["N", 0.1667, 0.3333, 0.414], ["N", 0.3333, 0.6667, 0.414], ["N", 0.3333, 0.1667, 0.414], ["N", 0.5, 0.5, 0.414], ["N", 0.6667, 0.8333, 0.414], ["N", 0.5, 0.0, 0.414], ["N", 0.6667, 0.3333, 0.414], ["N", 0.8333, 0.6667, 0.414], ["N", 0.8333, 0.1667, 0.414], ["Ga", 0.0, 0.5, 0.3727], ["Ga", 0.1667, 0.8333, 0.3727], ["Ga", 0.0, 0.0, 0.3727], ["Ga", 0.1667, 0.3333, 0.3727], ["Ga", 0.3333, 0.6667, 0.3727], ["Ga", 0.3333, 0.1667, 0.3727], ["Ga", 0.5, 0.5, 0.3727], ["Ga", 0.6667, 0.8333, 0.3727], ["Ga", 0.5, 0.0, 0.3727], ["Ga", 0.6667, 0.3333, 0.3727], ["Ga", 0.8333, 0.6667, 0.3727], ["Ga", 0.8333, 0.1667, 0.3727], ["N", 0.1667, 0.6667, 0.3592], ["N", 0.3333, 1.0, 0.3592], ["N", 0.1667, 0.1667, 0.3592], ["N", 0.3333, 0.5, 0.3592], ["N", 0.5, 0.8333, 0.3592], ["N", 0.5, 0.3333, 0.3592], ["N", 0.6667, 0.6667, 0.3592], ["N", 0.8333, 1.0, 0.3592], ["N", 0.6667, 0.1667, 0.3592], ["N", 0.8333, 0.5, 0.3592], ["N", 0.0, 0.8333, 0.3592], ["N", 1.0, 0.3333, 0.3592], ["H", 0.3333, 1.0, 0.3377], ["H", 0.1667, 0.1667, 0.3377], ["H", 0.3333, 0.5, 0.3377], ["H", 0.5, 0.8333, 0.3377], ["H", 0.6667, 0.6667, 0.3377], ["H", 0.6667, 0.1667, 0.3377], ["H", 0.8333, 0.5, 0.3377], ["H", 0.0, 0.8333, 0.3377], ["H", 1.0, 0.3333, 0.3377], ["Ga", 0.9966, 0.5004, 0.0001], ["Ga", 0.1712, 0.8307, 0.9996], ["Ga", 0.0018, 0.0015, 0.0021], ["Ga", 0.1702, 0.3443, 0.9997], ["Ga", 0.3343, 0.6661, 0.0013], ["Ga", 0.3226, 0.1608, 0.9998], ["Ga", 0.5053, 0.5068, 0.9988], ["Ga", 0.6787, 0.8394, 0.9993], ["Ga", 0.5023, 0.0062, 0.0011], ["Ga", 0.663, 0.329, 0.0017], ["Ga", 0.8261, 0.6622, 0.9981], ["Ga", 0.8364, 0.1664, 0.0017], ["N", 0.1653, 0.663, 0.0141], ["N", 0.3315, 0.9998, 0.0142], ["N", 0.1642, 0.1735, 0.0137], ["N", 0.3401, 0.5045, 0.014], ["N", 0.5049, 0.8366, 0.0113], ["N", 0.4946, 0.3307, 0.0116], ["N", 0.669, 0.6715, 0.0143], ["N", 0.8384, 0.003, 0.0152], ["N", 0.6689, 0.1672, 0.0154], ["N", 0.8292, 0.4985, 0.0135], ["N", 0.0008, 0.8301, 0.0116], ["N", 0.0024, 0.338, 0.014], ["Ga", 0.1659, 0.6658, 0.055], ["Ga", 0.3328, 1.0, 0.0549], ["Ga", 0.1664, 0.1684, 0.0548], ["Ga", 0.3346, 0.5003, 0.0548], ["Ga", 0.5015, 0.8339, 0.054], ["Ga", 0.4989, 0.3332, 0.054], ["Ga", 0.6671, 0.6674, 0.0547], ["Ga", 0.8336, 0.0003, 0.0555], ["Ga", 0.6672, 0.1668, 0.0556], ["Ga", 0.833, 0.5003, 0.0546], ["Ga", 0.9996, 0.8317, 0.0539], ["Ga", 0.0008, 0.3343, 0.0547], ["N", 0.0, 0.5, 0.0683], ["N", 0.1667, 0.8333, 0.0683], ["N", 0.0, 0.0, 0.0683], ["N", 0.1667, 0.3333, 0.0683], ["N", 0.3333, 0.6667, 0.0683], ["N", 0.3333, 0.1667, 0.0683], ["N", 0.5, 0.5, 0.0683], ["N", 0.6667, 0.8333, 0.0683], ["N", 0.5, 0.0, 0.0683], ["N", 0.6667, 0.3333, 0.0683], ["N", 0.8333, 0.6667, 0.0683], ["N", 0.8333, 0.1667, 0.0683], ["Ga", 0.0, 0.5, 0.1096], ["Ga", 0.1667, 0.8333, 0.1096], ["Ga", 0.0, 0.0, 0.1096], ["Ga", 0.1667, 0.3333, 0.1096], ["Ga", 0.3333, 0.6667, 0.1096], ["Ga", 0.3333, 0.1667, 0.1096], ["Ga", 0.5, 0.5, 0.1096], ["Ga", 0.6667, 0.8333, 0.1096], ["Ga", 0.5, 0.0, 0.1096], ["Ga", 0.6667, 0.3333, 0.1096], ["Ga", 0.8333, 0.6667, 0.1096], ["Ga", 0.8333, 0.1667, 0.1096], ["N", 0.1667, 0.6667, 0.1231], ["N", 0.3333, 1.0, 0.1231], ["N", 0.1667, 0.1667, 0.1231], ["N", 0.3333, 0.5, 0.1231], ["N", 0.5, 0.8333, 0.1231], ["N", 0.5, 0.3333, 0.1231], ["N", 0.6667, 0.6667, 0.1231], ["N", 0.8333, 1.0, 0.1231], ["N", 0.6667, 0.1667, 0.1231], ["N", 0.8333, 0.5, 0.1231], ["N", 0.0, 0.8333, 0.1231], ["N", 1.0, 0.3333, 0.1231], ["Ga", 0.1667, 0.6667, 0.1644], ["Ga", 0.3333, 1.0, 0.1644], ["Ga", 0.1667, 0.1667, 0.1644], ["Ga", 0.3333, 0.5, 0.1644], ["Ga", 0.5, 0.8333, 0.1644], ["Ga", 0.5, 0.3333, 0.1644], ["Ga", 0.6667, 0.6667, 0.1644], ["Ga", 0.8333, 1.0, 0.1644], ["Ga", 0.6667, 0.1667, 0.1644], ["Ga", 0.8333, 0.5, 0.1644], ["Ga", 0.0, 0.8333, 0.1644], ["Ga", 1.0, 0.3333, 0.1644], ["N", 0.0, 0.5, 0.1779], ["N", 0.1667, 0.8333, 0.1779], ["N", 0.0, 0.0, 0.1779], ["N", 0.1667, 0.3333, 0.1779], ["N", 0.3333, 0.6667, 0.1779], ["N", 0.3333, 0.1667, 0.1779], ["N", 0.5, 0.5, 0.1779], ["N", 0.6667, 0.8333, 0.1779], ["N", 0.5, 0.0, 0.1779], ["N", 0.6667, 0.3333, 0.1779], ["N", 0.8333, 0.6667, 0.1779], ["N", 0.8333, 0.1667, 0.1779], ["Ga", 0.0, 0.5, 0.2191], ["Ga", 0.1667, 0.8333, 0.2191], ["Ga", 0.0, 0.0, 0.2191], ["Ga", 0.1667, 0.3333, 0.2191], ["Ga", 0.3333, 0.6667, 0.2191], ["Ga", 0.3333, 0.1667, 0.2191], ["Ga", 0.5, 0.5, 0.2191], ["Ga", 0.6667, 0.8333, 0.2191], ["Ga", 0.5, 0.0, 0.2191], ["Ga", 0.6667, 0.3333, 0.2191], ["Ga", 0.8333, 0.6667, 0.2191], ["Ga", 0.8333, 0.1667, 0.2191], ["N", 0.1667, 0.6667, 0.2326], ["N", 0.3333, 1.0, 0.2326], ["N", 0.1667, 0.1667, 0.2326], ["N", 0.3333, 0.5, 0.2326], ["N", 0.5, 0.8333, 0.2326], ["N", 0.5, 0.3333, 0.2326], ["N", 0.6667, 0.6667, 0.2326], ["N", 0.8333, 1.0, 0.2326], ["N", 0.6667, 0.1667, 0.2326], ["N", 0.8333, 0.5, 0.2326], ["N", 0.0, 0.8333, 0.2326], ["N", 1.0, 0.3333, 0.2326], ["H", 0.3333, 1.0, 0.2542], ["H", 0.1667, 0.1667, 0.2542], ["H", 0.3333, 0.5, 0.2542], ["H", 0.5, 0.8333, 0.2542], ["H", 0.6667, 0.6667, 0.2542], ["H", 0.6667, 0.1667, 0.2542], ["H", 0.8333, 0.5, 0.2542], ["H", 0.0, 0.8333, 0.2542], ["H", 1.0, 0.3333, 0.2542], ["B", 0.2163, 0.5153, 0.9482], ["O", 0.3891, 0.5734, 0.8455], ["O", 0.3473, 0.819, 0.9237], ["O", 0.0303, 0.292, 0.786], ["B", 0.2484, 0.396, 0.7307], ["B", 0.0607, 0.6212, 0.7509], ["O", 0.4961, 0.0362, 0.9633], ["O", 0.2949, 0.1345, 0.764], ["Al", 0.4182, 0.2689, 0.7422], ["O", 0.0058, 0.0008, 0.961], ["Al", 0.8733, 0.6098, 0.8345], ["O", 0.3548, 0.9945, 0.8921], ["B", 0.5489, 0.1573, 0.9498], ["O", 0.4248, 0.8938, 0.8384], ["O", 0.2868, 0.1232, 0.6316], ["O", 0.1948, 0.4021, 0.9626], ["O", 0.5857, 0.0036, 0.8011], ["O", 0.1533, 0.9828, 0.6702], ["O", 0.2258, 0.4368, 0.7564], ["O", 0.8956, 0.6375, 0.87], ["B", 0.3175, 0.7722, 0.8492], ["B", 0.1426, 0.0578, 0.9476], ["Al", 0.9909, 0.3854, 0.7157], ["B", 0.4229, 0.1278, 0.9023], ["B", 0.5477, 0.8976, 0.726], ["O", 0.879, 0.9932, 0.6994], ["O", 0.514, 0.5551, 0.6294], ["O", 0.2432, 0.6575, 0.832], ["O", 0.1494, 0.0528, 0.9192], ["O", 0.0229, 0.7443, 0.8156], ["O", 0.8937, 0.2972, 0.8703], ["O", 0.5184, 0.177, 0.9232], ["O", 0.9957, 0.1921, 0.8448], ["O", 0.5647, 0.1525, 0.6732], ["O", 0.5871, 0.2487, 0.6269], ["B", 0.7582, 0.9933, 0.6914], ["O", 0.5478, 0.3768, 0.7659], ["O", 0.3011, 0.6572, 0.9612], ["B", 0.7068, 0.7248, 0.8111], ["O", 0.858, 0.3536, 0.9153], ["B", 0.0722, 0.8418, 0.7288], ["O", 0.4046, 0.229, 0.8892], ["O", 0.3583, 0.5505, 0.6766], ["O", 0.1109, 0.6086, 0.7759], ["O", 0.8335, 0.0766, 0.7756], ["O", 0.9145, 0.357, 0.6835], ["Al", 0.0072, 0.5291, 0.9241], ["O", 0.4868, 0.8329, 0.6677], ["O", 0.6008, 0.818, 0.6302], ["B", 0.6439, 0.5872, 0.6419], ["O", 0.5514, 0.8524, 0.752], ["B", 0.2851, 0.5609, 0.8269], ["O", 0.7318, 0.1135, 0.9006], ["O", 0.1453, 0.3665, 0.6571], ["O", 0.7818, 0.6297, 0.9609], ["O", 0.5996, 0.793, 0.8948], ["O", 0.3409, 0.8734, 0.7913], ["B", 0.9816, 0.7251, 0.8895], ["O", 0.672, 0.8071, 0.8007], ["O", 0.8652, 0.2451, 0.6268], ["B", 0.4074, 0.8699, 0.6856], ["O", 0.0332, 0.9959, 0.6309], ["B", 0.3993, 0.4921, 0.8656], ["O", 0.1715, 0.4105, 0.7075], ["O", 0.7639, 0.1369, 0.834], ["O", 0.0137, 0.5431, 0.7284], ["B", 0.8767, 0.8934, 0.7163], ["O", 0.7838, 0.4807, 0.7817], ["B", 0.5855, 0.6645, 0.901], ["Al", 0.7206, 0.9555, 0.906], ["Al", 0.4473, 0.6659, 0.6494], ["O", 0.0214, 0.6815, 0.9126], ["O", 0.984, 0.9359, 0.8285], ["Al", 0.0885, 0.1163, 0.8348], ["O", 0.7124, 0.6238, 0.7609], ["O", 0.7508, 0.7758, 0.7219], ["O", 0.8316, 0.4401, 0.8273], ["B", 0.229, 0.0992, 0.7883], ["B", 0.4422, 0.9199, 0.8097], ["O", 0.9267, 0.2526, 0.7401], ["B", 0.5797, 0.1518, 0.645], ["B", 0.6067, 0.9289, 0.6491], ["O", 0.7339, 0.0017, 0.6634], ["O", 0.2046, 0.8122, 0.9622], ["O", 0.4204, 0.8612, 0.7137], ["O", 0.7356, 0.6429, 0.8239], ["B", 0.8883, 0.2117, 0.8483], ["O", 0.151, 0.9481, 0.794], ["O", 0.1607, 0.7682, 0.628], ["O", 0.7542, 0.6011, 0.6275], ["B", 0.6606, 0.6088, 0.9483], ["B", 0.629, 0.5042, 0.6884], ["B", 0.7073, 0.6467, 0.7329], ["O", 0.7492, 0.8771, 0.9627], ["O", 0.3188, 0.9024, 0.6724], ["B", 0.3286, 0.8615, 0.898], ["Al", 0.8237, 0.3065, 0.9513], ["B", 0.776, 0.3884, 0.802], ["O", 0.4821, 0.2075, 0.715], ["O", 0.6585, 0.2848, 0.962], ["B", 0.1126, 0.0004, 0.8928], ["O", 0.9554, 0.4779, 0.9611], ["O", 0.0381, 0.8693, 0.8845], ["Al", 0.9803, 0.353, 0.6518], ["Al", 0.6722, 0.9337, 0.7777], ["O", 0.3021, 0.6571, 0.628], ["O", 0.1587, 0.5194, 0.9236], ["O", 0.6679, 0.9848, 0.7117], ["O", 0.7067, 0.2467, 0.7962], ["B", 0.693, 0.138, 0.8113], ["O", 0.6485, 0.6103, 0.6704], ["B", 0.1711, 0.6535, 0.6309], ["O", 0.3075, 0.3481, 0.8643], ["O", 0.1696, 0.1079, 0.871], ["B", 0.2112, 0.9167, 0.6834], ["O", 0.2386, 0.4696, 0.8059], ["O", 0.8727, 0.978, 0.9202], ["O", 0.5875, 0.3762, 0.6775], ["O", 0.9961, 0.9064, 0.7282], ["O", 0.6567, 0.53, 0.7163], ["O", 0.6695, 0.6541, 0.9209], ["O", 0.2582, 0.1154, 0.9632], ["B", 0.8686, 0.9495, 0.9477], ["B", 0.2825, 0.7702, 0.9486], ["O", 0.8396, 0.1718, 0.9637], ["B", 0.1592, 0.0364, 0.6435], ["O", 0.2183, 0.1757, 0.8095], ["B", 0.9293, 0.2074, 0.766], ["B", 0.6741, 0.4851, 0.7688], ["B", 0.0462, 0.8802, 0.814], ["O", 0.1599, 0.8488, 0.7085], ["B", 0.1616, 0.4031, 0.782], ["B", 0.544, 0.2464, 0.6899], ["B", 0.8249, 0.2505, 0.8945], ["Al", 0.1595, 0.7799, 0.7869], ["O", 0.0509, 0.521, 0.6301], ["O", 0.4921, 0.5437, 0.8872], ["O", 0.3332, 0.3473, 0.7254], ["O", 0.2818, 0.7648, 0.8768], ["O", 0.5683, 0.0249, 0.6324], ["O", 0.0663, 0.7598, 0.7522], ["B", 0.3002, 0.2335, 0.8758], ["O", 0.5318, 0.5453, 0.9613], ["B", 0.2291, 0.4404, 0.6789]]}, "definitions": "The barrier for holes is the channel's valence edge less the insulator's, and that for electrons is the insulator's conduction edge less the channel's. By our own rule, the glass's valence edge passes over one filled level for every 20 anions, which in oxides usually puts it 0.2 to 0.7 eV under the highest, and with nitrogen can put it further. Its conduction edge passes over up to as many empty levels that are spread over fewer than ten atoms.", "run_times": ["r²SCAN and HSE06 on the channel's crystal (4 atoms): 11 s on 16 vCPUs (Intel Xeon).", "melt, quench and vibrations of the glass with PET-MAD, 6 runs (125 atoms): 2,141 to 2,921 s each on 4 vCPUs (AMD EPYC).", "r²SCAN relaxation of the glass in the DFT code, 6 runs (125 atoms): 354 to 1,582 s each on 16 vCPUs (AMD EPYC, Intel Xeon).", "levels of the glass in the DFT code, once with HSE06 and twice with dielectric-dependent PBE0, 6 runs (125 atoms): 179 to 398 s each on 16 vCPUs (AMD EPYC, Intel Xeon).", "melt and quench of the insulator on the channel with PET-MAD, 10 runs (312 atoms): 1,239 to 1,897 s each on 16 vCPUs (AMD EPYC).", "r²SCAN relaxation of the stack in the DFT code, 10 runs (402 atoms): 391 to 921 s each on 16 vCPUs (AMD EPYC)."]}